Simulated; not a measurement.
{"formula": "Ni5CuGa4", "space_group": "P4/mmm", "property": "orbital make-up of the electronic states", "method": {"name": "r²SCAN, with Löwdin's projections of the states", "program": "our DFT code", "known_error": "In our tests on 61 crystals, our DFT code and VASP agreed within 0.05 eV on a centre and 1 point on a share nine times in ten, but another choice of orbitals often changes a share by 10 to 60% of itself, and typically moves a centre by 0.1 eV, or by 0.3 for an early metal's d and 0.7 for a metal's p."}, "notes": ["Our DFT code projects the states on free atoms' orbitals, made orthogonal by Löwdin's method, and our own script averages over energy, so counts and shares are approximate.", "A shell's centre is the mean energy of the middle 80% of its filled states, over all its element's atoms, and its marks are the means around their 10% and 90% points. Its count includes its share of the bonds, so a formally empty shell has one too.", "Energies are from the Fermi level, and states are counted down to −12 eV, or −17 for Ga 4s and Ga 4p. A shell may have gaps between its marks, so its centre is a mean and needn't be a level. Weight in a distant band can pull a mark far out, and the centre too.", "Densities of states are of both spins, and are converged to about 5%, except beside narrow peaks and in dips. Those at the Fermi level are averaged over about 0.1 eV, so beside a steep edge they take in its tail.", "The rest of the states lies in shells that aren't named, such as most elements' outer s, or in no orbital, as between the atoms. Most metals' empty p shells aren't projected on, so their neighbours' counts and shares take in part of that weight."], "values": {"filled_shells": {"Ni 3d": {"electrons_per_atom": 8.9, "centre_eV": -2.09, "lower_mark_eV": -3.9, "upper_mark_eV": -0.9}, "Cu 3d": {"electrons_per_atom": 9.7, "centre_eV": -2.99, "lower_mark_eV": -4.3, "upper_mark_eV": -1.3}, "Ga 4s": {"electrons_per_atom": 1.1, "centre_eV": -7.86, "lower_mark_eV": -10.9, "upper_mark_eV": -4.2}, "Ga 4p": {"electrons_per_atom": 2.4, "centre_eV": -4.75, "lower_mark_eV": -9.2, "upper_mark_eV": -1.4}}, "states_at_the_fermi_level_per_eV_per_atom": 0.43, "mean_states_per_eV_per_atom_in_ranges_from_the_fermi_level": {"−1.5 to 0 eV": 0.92, "−0.3 to 0 eV": 0.51, "0 to 0.3 eV": 0.41, "0 to 1.5 eV": 0.3}, "shares_at_the_fermi_level_percent": {"Ni 3d": 61, "Ga 4p": 21, "Ga 4s": 4, "Cu 3d": 3, "the rest": 11}, "states_at_the_fermi_level_per_eV_per_atom_of_its_element": {"Ni 3d": 0.52, "Cu 3d": 0.12, "Ga 4s": 0.042, "Ga 4p": 0.23}}, "structure": {"cell": {"a": 2.897, "c": 13.941}, "sites": [["Ni", "1a", 0, 0, 0], ["Ni", "2g", 0, 0, 0.2044], ["Ni", "2g", 0, 0, 0.4018], ["Cu", "1d", 0.5, 0.5, 0.5], ["Ga", "2h", 0.5, 0.5, 0.1021], ["Ga", "2h", 0.5, 0.5, 0.3075]], "relaxed_in": "r²SCAN", "starting_structure": "a calculated one from the Alexandria database"}, "ground_state": {"method": "r²SCAN", "program": "our DFT code", "energy_above_hull_meV_per_atom": 49, "magnetic_order": "none"}, "notes_on_the_results": {"notes": ["Within 1.5 eV of the Fermi level the density of states, per eV and atom and averaged over about 0.1 eV, is highest (2.41) at the lower end of that range. Within 1.5 eV of the Fermi level it is lowest (0.21) at the upper end of that range."]}, "run_times": {"this_property": ["Our DFT code, r²SCAN single point with density of states (10 atoms, 432 k-points, 2,645-point k-mesh for the density of states): 27 s on 16 vCPUs (Intel Xeon)."]}}